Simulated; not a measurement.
{"formula": "La5V3O7Se6", "space_group": "Pmmn", "property": "plasma frequency and Fermi velocity", "method": {"name": "r²SCAN", "program": "The DFT code and BoltzTraP2 26.3.1", "known_error": "In our tests on 28 metals, its plasma frequencies missed the measured ones by 13% in the median and were mostly too high, most of all in the magnets Fe and FeSn, at 1.7 and 2.6 times the measured."}, "notes": ["BoltzTraP2 interpolated the bands from 152 irreducible k-points. The sums over the Fermi surface are at 300 K, without spin–orbit coupling. The plasma frequency is Drude's, unscreened. All electrons are taken to have one mean free path λ, which isn't calculated. Correlations that make electrons heavier are left out.", "These are the figures of the magnetic order that is given, and can change much with that order.", "The remaining notes are on the crystal's structure and ground state.", "One compound that might be among its lowest competing phases, La₁₃V₇O₁₅Se₁₆ (space group Cmc2_1, with 102 atoms in its primitive cell), went uncalculated, so the energy above the hull may be too low.", "Without a U, r²SCAN can turn an insulating oxide or halide with moments into a metal.", "r²SCAN can give a metal moments that are too large, or that the real one lacks, and can choose the wrong order."], "caution": "Some of these results are doubtful; see the notes after them.", "structure": {"origin_choice": 2, "cell": {"a": 3.917, "b": 18.22, "c": 10.526}, "sites": [["La", "2a", 0.25, 0.25, 0.2255], ["La", "4e", 0.25, 0.0847, 0.5906], ["La", "4e", 0.25, 0.6355, 0.0192], ["V", "2b", 0.25, 0.75, 0.3124], ["V", "4e", 0.25, 0.0572, 0.2517], ["O", "2b", 0.25, 0.75, 0.8998], ["O", "4e", 0.25, 0.1274, 0.1157], ["O", "4e", 0.25, 0.5024, 0.3944], ["O", "4e", 0.25, 0.6515, 0.2927], ["Se", "2a", 0.25, 0.25, 0.5347], ["Se", "2a", 0.25, 0.25, 0.8622], ["Se", "4e", 0.25, 0.0148, 0.8553], ["Se", "4e", 0.25, 0.6318, 0.6425]], "relaxed_in": "r²SCAN", "starting_structure": "a measured one from the Crystallography Open Database"}, "values": {"plasma_frequency_eV": 0.4, "rms_fermi_velocity_1e5_m_per_s": 0.54, "resistivity_times_mean_free_path_1e-16_ohm_m2": 181, "lowest_plasma_frequency_eV": 0.17, "highest_plasma_frequency_eV": 0.63, "resistivity_times_mean_free_path_along_best_axis_1e-16_ohm_m2": 75.2, "resistivity_times_mean_free_path_along_worst_axis_1e-16_ohm_m2": 909, "spin_polarisation_of_current_percent": 100}, "ground_state": {"method": "r²SCAN", "program": "dft", "energy_above_hull_meV_per_atom": 0, "magnetic_order": "ferromagnetic", "kind_of_order_is_decided_in_this_method": false}, "notes_on_the_results": {"notes": ["The plasma frequency is 0.63 eV along a, 0.22 along b and 0.17 along c, with a root mean square of 0.40.", "The resistivity times λ is 75.2 × 10⁻¹⁶ Ω m² along a, 470 along b and 909 along c, with a harmonic mean of 181.", "The mean plasma frequency is 0.40 eV for the majority spin and 0.00 eV for the minority spin, which add in squares. In these sums the two spins have 0.37 and 0.00 states per eV and atom. With one relaxation time, the current's spin polarisation is 100%, in favour of the majority spin.", "A plasma frequency under 0.2 eV may be mostly the k-mesh's noise.", "The remaining notes are on the crystal's structure and ground state.", "The magnetic order is undecided, since the lowest states are too close to rank with confidence.", "The ground state's Fermi level lies about 0.1 eV above a gap of about 0.6 eV, with 2 electrons between them for every 42 atoms."]}, "run_times": {"this_property": ["r²SCAN single point with band energies, 5 runs (42 atoms, 128 k-points, spin-polarised): from 2.5 min (bands at 30 k-points) to 12 min (bands at 320 k-points) on 16 vCPUs (AMD EPYC), summing to 31 min.", "BoltzTraP2, band interpolation and Boltzmann transport, 3 runs (42 atoms, 8 bands): from 2 s (66 irreducible k-points) to 4 s (30 irreducible k-points) on 4 vCPUs, summing to 8 s.", "Together these used 8.4 vCPU-hours."]}}